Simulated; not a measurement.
{"formula": "BaMnGa3", "space_group": "Pm-3m", "property": "orbital make-up of the electronic states", "method": {"name": "r²SCAN, with Löwdin's projections of the states", "program": "our DFT code", "known_error": "In our tests on 61 crystals, our DFT code and VASP agreed within 0.05 eV on a centre and 1 point on a share nine times in ten, but another choice of orbitals often changes a share by 10 to 60% of itself, and typically moves a centre by 0.1 eV, or by 0.3 for an early metal's d and 0.7 for a metal's p."}, "notes": ["Our DFT code projects the states on free atoms' orbitals, made orthogonal by Löwdin's method, and our own script averages over energy, so counts and shares are approximate.", "A shell's centre is the mean energy of the middle 80% of its filled states, over all its element's atoms, and its marks are the means around their 10% and 90% points. Its count includes its share of the bonds, so a formally empty shell has one too.", "Energies are from the Fermi level, and states are counted down to −12 eV, or −17 for Ba 5p, Ga 4s and Ga 4p. A shell may have gaps between its marks, so its centre is a mean and needn't be a level. Weight in a distant band can pull a mark far out, and the centre too.", "Densities of states are of both spins, and are converged to about 5%, except beside narrow peaks and in dips. Those at the Fermi level are averaged over about 0.1 eV, so beside a steep edge they take in its tail.", "The rest of the states lies in shells that aren't named, such as most elements' outer s, or in no orbital, as between the atoms. Most metals' empty p shells aren't projected on, so their neighbours' counts and shares take in part of that weight.", "The empty d shell of Ba is projected on for the shares, and not for the counts.", "The d shell of Ba is wide enough to take in part of the neighbours' states, so its weight at the Fermi level can be too high.", "These states are calculated without spin–orbit coupling, which would split Ba 5p.", "The remaining notes are on the crystal's structure and ground state.", "r²SCAN can give a metal moments that are too large, or that the real one lacks, and can choose the wrong order."], "values": {"filled_shells": {"Ba 5p": {"electrons_per_atom": 5.9, "centre_eV": -13.51, "lower_mark_eV": -13.7, "upper_mark_eV": -12.4}, "Mn 3d": {"electrons_per_atom": 5.9, "centre_eV": -1.98, "lower_mark_eV": -3.3, "upper_mark_eV": -0.7}, "Ga 4s": {"electrons_per_atom": 1.4, "centre_eV": -5.75, "lower_mark_eV": -7.7, "upper_mark_eV": -3.6}, "Ga 4p": {"electrons_per_atom": 2.2, "centre_eV": -2.12, "lower_mark_eV": -7.3, "upper_mark_eV": -0.6}}, "states_at_the_fermi_level_per_eV_per_atom": 0.089, "mean_states_per_eV_per_atom_in_ranges_from_the_fermi_level": {"−1.5 to 0 eV": 0.7, "−0.3 to 0 eV": 0.24, "0 to 0.3 eV": 0.1, "0 to 1.5 eV": 0.28}, "shares_at_the_fermi_level_percent": {"Ga 4p": 47, "Ba 5d": 30, "Mn 3d": 19, "Ga 4s": 2, "the rest": 3}, "states_at_the_fermi_level_per_eV_per_atom_of_its_element": {"Ba 5d": 0.13, "Mn 3d": 0.082, "Ga 4s": 0.003, "Ga 4p": 0.069}}, "structure": {"cell": {"a": 4.821}, "sites": [["Ba", "1a", 0, 0, 0], ["Mn", "1b", 0.5, 0.5, 0.5], ["Ga", "3c", 0, 0.5, 0.5]], "relaxed_in": "r²SCAN", "starting_structure": "a calculated one from the Alexandria database"}, "ground_state": {"method": "r²SCAN", "program": "our DFT code", "energy_above_hull_meV_per_atom": 81, "magnetic_order": "antiferromagnetic"}, "notes_on_the_results": {"notes": ["Within 1.5 eV of the Fermi level the density of states, per eV and atom and averaged over about 0.1 eV, is highest (1.57) at −0.70 eV. It stays above half of that from −1.03 to −0.58 eV. Within 1.5 eV of the Fermi level it is lowest (0.065) at +0.05 eV."]}, "run_times": {"this_property": ["Our DFT code, r²SCAN single point with density of states, 2 runs (10 atoms, 7×7×7 k-mesh, 12×12×12 k-mesh for the density of states, spin-polarised): 16 to 18 s each on 16 vCPUs (AMD EPYC).", "Of these, the runs added for the analysis of the shells (methods run: r²SCAN) used 4.3 vCPU-minutes.", "Of these, the runs added for the analysis of the Fermi level (methods run: r²SCAN) used 4.8 vCPU-minutes.", "A calculation may also rest on runs that weren't added for it."]}}